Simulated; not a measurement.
{"property": "capture of carriers at a defect's level", "host": "monoclinic HfO₂", "formula": "HfO2", "space_group": "P2_1/c", "defect": "Ba on a site of Hf next to Lu on a site of Hf", "symbol": "Ba_Hf–Lu_Hf", "level": "(-2/-3)", "series": ["Capture at the levels of Ba_Hf–Lu_Hf in monoclinic HfO₂", "Capture at the (-2/-3) level of Ba_Hf in monoclinic HfO₂, alone and with a neighbouring defect", "Capture at the (-2/-3) level of Lu_Hf in monoclinic HfO₂, alone and with a neighbouring defect"], "method": "Every value is calculated by DFT, and not measured, in our plane-wave PAW DFT code. Each is under its method's name: the screened hybrid HSE06; DD-r²SCAN, which is r²SCAN with a share of 1/ε∞ = 0.22 of unscreened exact exchange; the middle-range hybrid HISS; or plain r²SCAN, whose gap is too narrow. The cell has 144 sites, on r²SCAN's lattice, with one mean-value k-point and smooth cutoffs centred on 510 eV (HSE06 and HISS) and 540 eV (DD-r²SCAN and r²SCAN). Each charge's start came from a search of many sites, shapes and spins in r²SCAN and HSE06, on an earlier build. HSE06 relaxed those starts. To find two states that a downhill path joins, one charge's structure is then given the other charge and relaxed. Each method relaxed both states at those spins, and followed each along the line through the minima, with closed shells kept unpolarised. Lower electronic states were searched for at both minima's structures, and not at the other points. The points take a looser SCF tolerance than the default, which moved a test's energy by under 0.2 meV. Where the carrier leaves its orbital on the defect, the difference of the two curves is extended as a straight line. Levels have Kumagai and Oba's correction (Phys. Rev. B 89, 195205), and count from that method's own band edges. The ions beyond the cell are added, as a second vibration that a point charge displaces, to the relaxation energies, Huang–Rhys factors, light, barriers and cross-sections. Cross-sections follow Alkauskas, Yan and Van de Walle (Phys. Rev. B 90, 075202), on each method's anharmonic curves. All take HSE06's electron–phonon coupling with the bands within 26 meV of the edge, uncorrected for the cell's charge, and a point charge's Sommerfeld factor at HSE06's harmonic mean mass. That analysis is by our own code. There is no spin–orbit coupling, dispersion term, vibrational entropy or narrowing of the gap by vibrations.", "lab_check": {"result": "This kind missed most of the marks that were set before it was compared with measurements. Only its levels passed. The figures are HSE06's, mostly for Si, Ge and GaN, and no gate oxide or silicon nitride was checked.", "levels": "Passed in HSE06 and DD-r²SCAN, and missed in the other two. 55 of 57 were found, and missed by 0.13 eV on average (10% of the gap), and by up to 0.67. DD-r²SCAN's missed by 0.13, HISS's by 0.18 and r²SCAN's by 0.28. Differences within a host missed by 0.14 eV, which is 90% of their mean size, though those over 0.2 eV had the right sign in 93% of pairs. The only three in oxides (Ga₂O₃ and ZnO) were all about 0.4 eV too shallow (34 to 71% of their depth). HSE06's gaps of GaN and AlN are 8% too narrow, and the other hybrids' 5 to 16% too wide. Oxides' gaps may be further off.", "relaxation_energies": "Missed. 20 were too large by 0.17 eV on average (53% of the measured mean), as an offset and not a factor, and the other hybrids' were larger still. In GaN about 0.07 eV of that comes from how the measured ones are defined. Changes within a host were good to 28%, and those over 0.1 eV had the right sign in 96% of pairs. Ten phonon energies were 37% too low, largely as they leave out the ions beyond the cell.", "light": "Missed. All 16 energies were too low, by 0.45 eV on average (17%; DD-r²SCAN's missed by 12% and HISS's by 11%) and by up to 1.3 in ZnO, though changes over 0.2 eV within a host all had the right sign. Ten widths in GaN were within 11% on average, but their order was unreliable.", "cross_sections": "Missed badly. 30 of 44 got a value. The 16 that release under three times their relaxation energy were off by a median factor of 10, and by up to 10⁵. The other 14 were off by a median factor of about 6,000, and by up to 10¹⁰ or more, nearly all too low, as were all 7 at attractive centres.", "barriers": "Missed. The cross-sections' own had a value for only 11, which missed by 0.02 eV on average, or as much as their size. Of the 16 classical barriers on the curves, 8 were under 0.1 eV, and the rest were 0.12 to 2.3 eV. So a high barrier or a small cross-section here doesn't show that the real capture is slow."}, "known_error": "A random sample, of 69 levels of 25 defects, was repeated in HSE06 in a cell about twice as large, at one k-point. In gaps over 2 eV the levels moved by 0.3% of the gap on average, the relaxation energies by 1.5% of their mean and the barriers by 5% of theirs. In narrower gaps those were 1.3%, 7% and 27%, the last mostly in a few cases. Cross-sections typically moved under twofold, but at worst by over 10⁵ (in Ge). By the later, fuller set of those repeats, about one in nine distances between the minima, and one in seven Huang–Rhys factors, moved by 10% or more. Searching 26 crossings in all coordinates changed their barriers by about 20% of their mean, and lowered 5 by over 0.1 eV. In a small cell, VASP's HSE06 repeated 172 sums of the two relaxation energies to 0.3% of their mean in the wider gaps, and to 0.5% in the narrower. In one more it ended in another electronic state, and was 55% higher. A barrier that rests on an extended curve is rough. Searching 61 defects again, with three times the random moves, found a lower state at 7 of their 183 stable charges (4%).", "definitions": "Q is the mass-weighted distance along the straight line from the higher charge's minimum (x = 0) to the lower's (x = 1). A charge's relaxation energy is its energy at the other's structure above its own minimum. Its phonon energy is from the cell's curvature along Q about that minimum, and its Huang–Rhys factor counts the phonons in its relaxation. A barrier on the curves is the least classical energy at which the two states meet, with the carrier at its band's edge. Tunnelling or a crossing off the line can make a real activation energy far lower, and a repulsive centre's field adds to it. Marcus's is (released − λ)²/4λ, for the mean relaxation energy λ, where the two are within twofold. A capture is inverted if it releases more than the final charge's relaxation energy. Light's energies are vertical ones, between the level and that band's edge. They're given where they lie in the gap and both charges keep the carrier on the defect, and don't show that it glows. A width is at half height, for a Gaussian. It takes one vibration along the line for all those in the cell, and so is narrower than they would give wherever soft and stiff ones both take part. A cross-section is for direct capture by many phonons alone, into one final structure, and is the coefficient over √(3kT/m), with the density-of-states mass. It leaves out capture through excited or hydrogen-like states, other vibrations, Auger capture and light, so a real one can be far larger. The carrier is taken to be in its band, though many oxides trap holes by themselves. A host's atom between the sites, with an empty site beside it, has sometimes just swung aside by about 1 Å, with its bonds whole. A small v is a vacancy.", "notes_with_values_in_HSE06_unless_they_name_another_method": ["In this host HSE06 traps a hole with no defect, about 0.11 eV from its band's edge. So a defect binds one only by as much as its level is deeper than that.", "Some of these results are doubtful; see the notes after them."], "band_gap_eV": {"HSE06": 5.72, "DD-r²SCAN": 6.58, "HISS": 6.58, "r²SCAN": 4.59}, "level_above_valence_band_eV": {"HSE06": 1.97, "DD-r²SCAN": 2.44, "HISS": 2.48, "r²SCAN": 1.28}, "distance_between_the_minima_u½Å": {"HSE06": 3.55, "DD-r²SCAN": 3.49, "HISS": 3.42, "r²SCAN": 3.39}, "longest_move_of_an_atom_Å": {"HSE06": 0.18, "DD-r²SCAN": 0.17, "HISS": 0.18, "r²SCAN": 0.18}, "part_of_each_relaxation_energy_from_ions_beyond_the_cell_eV": 0.28, "states": [{"charge": -2, "net_spin_μB": 1, "structure_in_HSE06": "One Ba lies 0.37 Å from a 7-fold site of Hf, with 8 O at 2.37 to 3.31 Å. One Lu lies on a 7-fold site of Hf, with 7 O at 2.12 to 2.55 Å. Those two atoms are 3.72 Å apart. Of the host's other atoms, these have drawn together: Hf–O from 3.57 to 2.72 Å.", "relaxation_energy_eV": {"HSE06": 1.16, "DD-r²SCAN": 1.23, "HISS": 1.29, "r²SCAN": 0.86}, "phonon_energy_meV": {"HSE06": 26, "DD-r²SCAN": 27, "HISS": 28, "r²SCAN": 24}, "Huang_Rhys_factor": {"HSE06": 37.0, "DD-r²SCAN": 39.0, "HISS": 39.0, "r²SCAN": 28.0}}, {"charge": -3, "net_spin_μB": 0, "structure_in_HSE06": "One Ba lies on a 7-fold site of Hf, with 7 O at 2.34 to 2.63 Å. One Lu lies on a 7-fold site of Hf, with 7 O at 2.08 to 2.48 Å. Those two atoms are 3.72 Å apart. Of the host's other atoms, these have drawn together: Hf–O from 3.57 to 2.71 Å.", "relaxation_energy_eV": {"HSE06": 1.49, "DD-r²SCAN": 1.53, "HISS": 1.57, "r²SCAN": 1.31}, "phonon_energy_meV": {"HSE06": 28, "DD-r²SCAN": 29, "HISS": 30, "r²SCAN": 27}, "Huang_Rhys_factor": {"HSE06": 47.0, "DD-r²SCAN": 47.0, "HISS": 47.0, "r²SCAN": 41.0}}], "electron_capture": {"reaction": "Ba_Hf–Lu_Hf(-2) + e⁻ → Ba_Hf–Lu_Hf(-3)", "centre": "repulsive", "energy_released_eV": {"HSE06": 3.75, "DD-r²SCAN": 4.14, "HISS": 4.1, "r²SCAN": 3.31}, "Marcus's_barrier_eV": {"HSE06": 1.11, "DD-r²SCAN": 1.38, "HISS": 1.24, "r²SCAN": 1.14}, "emitted_light_eV": {"HSE06": 2.26, "DD-r²SCAN": 2.61, "HISS": 2.53, "r²SCAN": 2.0}, "its_width_at_0_K_eV": {"HSE06": 0.59, "DD-r²SCAN": 0.6, "HISS": 0.61, "r²SCAN": 0.56}, "absorbed_light_that_frees_the_carrier_eV": {"HSE06": 4.91, "DD-r²SCAN": 5.37, "HISS": 5.39, "r²SCAN": 4.16}, "direct_multiphonon_cross_section_at_300_K_cm²": {"HSE06": "under 1e-24", "DD-r²SCAN": "under 1e-24", "HISS": "under 1e-24", "r²SCAN": "under 1e-24"}, "in_HSE06": {"coupling_eV_per_u½Å": 0.0017, "coupling_taken_at": "Ba_Hf–Lu_Hf(-3)", "Sommerfeld_factor_at_300_K": 0.00016}}, "hole_capture": {"reaction": "Ba_Hf–Lu_Hf(-3) + h⁺ → Ba_Hf–Lu_Hf(-2)", "centre": "attractive", "energy_released_eV": {"HSE06": 1.97, "DD-r²SCAN": 2.44, "HISS": 2.48, "r²SCAN": 1.28}, "barrier_rests_on_an_extended_curve_in": "HSE06, DD-r²SCAN, HISS and r²SCAN", "barrier_on_the_curves_eV": {"r²SCAN": 0.09}, "Marcus's_barrier_eV": {"HSE06": 0.08, "DD-r²SCAN": 0.2, "HISS": 0.19, "r²SCAN": 0.01}, "emitted_light_eV": {"HSE06": 0.8, "DD-r²SCAN": 1.21, "HISS": 1.19, "r²SCAN": 0.42}, "its_width_at_0_K_eV": {"HSE06": 0.46, "DD-r²SCAN": 0.48, "HISS": 0.5}, "absorbed_light_that_frees_the_carrier_eV": {"HSE06": 3.46, "DD-r²SCAN": 3.97, "HISS": 4.05, "r²SCAN": 2.59}, "doubts_on_the_cross_section": "An attractive centre often captures much faster through its hydrogen-like states. A value over 1.4e-14 cm² passes what s-wave scattering allows at 300 K, so it only shows that the capture is very fast.", "direct_multiphonon_cross_section_at_300_K_cm²": {"HSE06": 1e-15, "DD-r²SCAN": 1.3e-17, "HISS": 1.5e-17, "r²SCAN": 1.5e-14}, "its_range_among_the_hybrids_in_decades": 1.9, "in_HSE06": {"coupling_eV_per_u½Å": 0.0067, "coupling_taken_at": "Ba_Hf–Lu_Hf(-2)", "Sommerfeld_factor_at_300_K": 45.0, "coefficient_at_300_K_cm³_per_s": 6.7e-09, "cross_section_cm²": {"150 K": 7.4e-16, "450 K": 1.7e-15}, "its_activation_energy_near_300_K_eV": 0.03}}, "agreement_between_methods": {"the_level_lies": {"in the gap's lower half": "HSE06, DD-r²SCAN, HISS and r²SCAN"}, "the_lower_barrier_on_the_curves_is": {"the hole's": "HSE06, DD-r²SCAN, HISS and r²SCAN"}, "the_electron's_capture_is": {"inverted": "HSE06, DD-r²SCAN, HISS and r²SCAN"}, "the_hole's_capture_is": {"inverted": "HSE06, DD-r²SCAN, HISS and r²SCAN"}, "range_of_λ_among_the_hybrids_as_percent_of_its_mean": 8}, "atoms_in_HSE06": {"orbital_that_takes_the_carrier": "By Löwdin's projections at x = 0.5 and one k-point, which can make like atoms differ, it has 51% on O1 (mostly p), 29% on O11 (mostly p) and 6% on Ba1 (mostly p), and 2% on the half of the atoms that is furthest from the defect.", "bonds_and_near_distances_that_change_most_Å_from_-2_to_-3": ["O1–O11 2.05 → 2.35", "O5–Ba1 3.309 → 3.442", "Hf2–O11 2.123 → 2.004", "O4–Lu1 2.179 → 2.273", "Hf1–O13 2.064 → 2.136", "O1–Hf1 2.068 → 1.996", "O11–Lu1 2.551 → 2.479"], "columns": "atom | place at x = 0, in Å from the defect's middle | move to x = 1, in Å | moments at x = 0 and 1, in μB | Bader charges likewise", "nearest_atoms": ["Ba1 | 1.35 1.26 -0.20 | 0.09 0.03 -0.01 | 0.05 0.00 | 1.57 1.53", "Lu1 | -1.35 -1.26 0.20 | 0.00 0.12 -0.09 | 0.00 0.00 | 2.22 2.21", "O1 | -0.89 0.63 -0.65 | 0.08 0.13 0.09 | 0.54 0.00 | -1.02 -1.37", "O2 | 0.60 -2.06 0.37 | -0.01 0.01 -0.01 | 0.00 0.00 | -1.39 -1.39", "O3 | -2.02 -2.62 -1.36 | 0.01 -0.01 -0.01 | 0.00 0.00 | -1.42 -1.42", "O4 | -2.47 -2.73 1.37 | 0.01 0.02 -0.02 | 0.00 0.00 | -1.41 -1.41", "O5 | -0.46 -0.37 2.04 | -0.04 -0.04 0.03 | 0.00 0.00 | -1.38 -1.37", "O6 | -2.94 0.05 1.19 | -0.02 0.00 0.00 | 0.00 0.00 | -1.42 -1.42", "O7 | 0.42 3.34 0.42 | 0.03 0.03 0.00 | 0.00 0.00 | -1.34 -1.33", "O8 | 2.48 -0.17 1.34 | 0.01 -0.01 0.02 | 0.00 0.00 | -1.39 -1.39", "O9 | 0.77 2.15 -2.50 | 0.00 0.00 -0.01 | 0.00 0.00 | -1.34 -1.35", "O10 | 2.88 -0.23 -1.57 | 0.03 -0.01 -0.02 | 0.00 0.00 | -1.39 -1.39", "O11 | -2.59 0.01 -1.63 | -0.13 -0.08 -0.03 | 0.35 0.00 | -1.18 -1.39", "O12 | 2.81 2.63 1.47 | 0.03 0.02 0.02 | 0.01 0.00 | -1.40 -1.40", "Hf1 | -0.92 1.14 -2.65 | -0.01 -0.03 0.13 | 0.00 0.00 | 2.72 2.71", "Hf2 | -3.11 -1.57 -2.94 | -0.02 0.02 0.01 | 0.02 0.00 | 2.75 2.74", "O13 | -1.57 2.59 -3.98 | -0.01 -0.01 0.04 | 0.00 0.00 | -1.41 -1.41"]}, "curves_in_HSE06": {"columns": "x | Q in u½Å | the cell's energy in eV above its own minimum, of Ba_Hf–Lu_Hf(-2) | of Ba_Hf–Lu_Hf(-3). Brackets mark a point that the curve leaves out, as one charge's electrons are changing their state there or before it, and a dash one that wasn't obtained.", "points": ["-1.47 | -5.23 | 2.618 | (7.465)", "-1.11 | -3.94 | 1.420 | 5.631", "-0.75 | -2.66 | 0.618 | 3.836", "-0.38 | -1.36 | 0.153 | 2.351", "0.00 | 0.00 | 0.000 | 1.207", "0.25 | 0.89 | 0.061 | 0.671", "0.50 | 1.77 | 0.237 | 0.296", "0.75 | 2.66 | 0.514 | 0.073", "1.00 | 3.55 | 0.877 | 0.000", "1.35 | 4.77 | (1.412) | 0.137", "1.72 | 6.11 | – | 0.598", "2.11 | 7.47 | – | 1.399", "2.51 | 8.90 | – | 2.600"]}, "host_crystal": {"primitive_cell_Å": ["5.1136 0.0000 -0.0068", "0.0000 5.1816 0.0000", "-0.8647 0.0000 5.2237"], "supercell_matrix": [[-1, 2, -1], [1, 2, 1], [2, -1, -1]], "nearest_image_Å": 12.4, "means_over_directions_in_r²SCAN": {"optical_permittivity": 4.55, "static_permittivity": 17.6, "mean_longitudinal_optical_phonon_meV": 83}, "masses_of_one_band_and_valley_in_HSE06": {"electron": {"density_of_states": 1.6, "harmonic_mean": 1.3}, "hole": {"density_of_states": 3.1, "harmonic_mean": 2.7}}}, "notes_on_the_results": {"notes_with_values_in_HSE06_unless_they_name_another_method": ["This Ba_Hf–Lu_Hf(-3) lies 0.05 eV above the lowest that was found at that charge. The level between the two charges' lowest states is at 1.91 eV from the valence band's edge.", "In the search for starts this pair at -3 lay above its separated parts at every Fermi level, so there it isn't bound, and would last only while they can't move."]}, "run_times": ["HSE06 relaxation and search for lower electronic states in our DFT code, 3 runs (144 atoms): 30 to 39 s each on one H100.", "HSE06 in our DFT code: both charges' relaxations, the points of both curves, and the searches for lower electronic states (144 atoms): 220 s on one H100.", "HSE06 relaxation of the perfect supercell, and band edges in the primitive cell, in our DFT code (144 atoms): 19 s on one H200.", "HSE06 electron–phonon couplings with the band edges in our DFT code (144 atoms): 178 s on one H100.", "DD-r²SCAN in our DFT code: both charges' relaxations, the points of both curves, and the searches for lower electronic states (144 atoms): 299 s on one H100.", "DD-r²SCAN relaxation of the perfect supercell, and band edges in the primitive cell, in our DFT code (144 atoms): 17 s on one H200.", "HISS in our DFT code: both charges' relaxations, the points of both curves, and the searches for lower electronic states (144 atoms): 312 s on one H100.", "HISS relaxation of the perfect supercell, and band edges in the primitive cell, in our DFT code (144 atoms): 49 s on one H200.", "r²SCAN in our DFT code: both charges' relaxations, the points of both curves, and the searches for lower electronic states (144 atoms): 1,419 s on 32 vCPUs (AMD EPYC 9755).", "r²SCAN relaxation of the perfect supercell, and band edges in the primitive cell, in our DFT code (144 atoms): 20 s on 32 vCPUs (AMD EPYC)."]}